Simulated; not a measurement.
{"title": "Ligand's substitution by a radical, on GaN(10-10), with one NH₂ on each top Ga and one H on each top N: first GaMe₃ binds at N–H and loses Me as CH₄; and in this step the radical NH₂ replaces the grafted group's Me, which leaves as a radical", "sort": "ligand's substitution by a radical", "process": "Steps of this sort occur in a plasma's half-cycle of atomic layer deposition. These molecules and this surface are one of many combinations that were calculated for comparison, and need not be a working process.", "equation": "N–GaMe₂* + NH₂ → N–GaMe(NH₂)* + Me", "notation": "A star marks what is bound to the surface. The atoms before a grafted atom count the surface's hydrogens that its ligands have taken, and it may be bonded to more. Me is methyl.", "surface": "GaN(10-10), with one NH₂ on each top Ga and one H on each top N, carrying the product of N–H* + GaMe₃ → N–GaMe₂* + CH₄. Its Ga atom is bonded to one N and one NH₂ of the face's own", "molecules": ["GaMe₃, trimethylgallium (TMGa)", "NH₂, amino radical"], "series": [{"series": "on GaN(10-10), with one NH₂ on each top Ga and one H on each top N: first GaL₃ binds at N–H and loses L as HL; and in this step the radical NH₂ replaces the grafted group's L, which leaves as a radical", "what_changes": "the ligand L", "here": "Me"}, {"series": "on GaN(10-10), with one NH₂ on each top Ga and one H on each top N: first GaMe₃ binds at N–H and loses Me as CH₄; and in this step the radical R replaces the grafted group's Me, which leaves as a radical", "what_changes": "the radical R", "here": "NH₂"}], "method": {"slab": "The slab was cut from the bulk crystal, with 4 bilayers and the same ending on its back. That and the lowest 2 bilayers are held. The best arrangements from annealing with the learned potential PET-MAD-S were at most 0.01 eV lower in DFT. The cell has r²SCAN+rVV10's own lattice constants. For this record DFT relaxed all but the 72 held atoms of the slab's 152 (Ga₄₉C₂H₄₁N₆₀), in a periodic cell of 10.85 by 10.35 Å at 118° (0.99 nm²) that is 30 Å high.", "dft": "Plane-wave PAW DFT in our DFT code, with a cutoff of 510 eV (around which the plane waves fade out), the Γ point alone, Gaussian smearing of 0.01 eV and a dipole correction. Each gas is one molecule in a box, at the same cutoff. Structures were converged on r²SCAN+rVV10's own forces, to 0.03 eV/Å unless a doubt says otherwise, by our optimiser, in which a learned potential only chooses the next point. Each energy is then a single point with a search for lower electronic states, magnetic ones included. The values in HSE06-D3(BJ), rev-vdW-DF2 and RPBE are such single points on r²SCAN+rVV10's structures, and not those methods' own minima or saddles. RPBE has no dispersion term, so can put a state that dispersion binds, as it does a large adsorbed molecule, far too high.", "search": "The radical was set down by rule at the 2 most open sites, and the path was sought in DFT from there. A wider search, with a learned potential, gave no path that DFT followed without other bonds changing. Each saddle has a negative curvature in DFT, and was followed down on both sides. Another path, or another reaction altogether, may exist.", "zero_point_terms": "They are harmonic, from the vibrations of 16 atoms at and around the reacting bonds, with all the others held. Each is for r²SCAN+rVV10's own states, and needn't suit a method whose value is between others.", "warnings": "The optimiser's points go through the program's interface for dynamics, which can warn of a trajectory's energy whenever the search jumps to an unrelated structure. A real change of electronic state at a given structure shows against its single point, and is then listed as a doubt."}, "known_errors": ["This sort of step hasn't been checked against measurements. Where 17 of our saddles' energies from the gas were set against experiments, mostly for small molecules on silicon and metals, r²SCAN+rVV10 was off by 0.38 eV on average (70% of their mean size), and too low in 16. On the same structures the error was 0.30 eV (55%) in rev-vdW-DF2, 0.28 eV (51%) in RPBE.", "On our structures, mostly of non-metals, VASP's single points repeated 133 of r²SCAN+rVV10's barriers to 0.008 eV on average (1% of their mean size), and 159 reaction energies to 0.012 eV (1%). A finer k-mesh moved such values by under 0.01 eV on average (under 1%), and by 0.17 eV at most.", "Energies are electronic ones, extrapolated to no smearing, with no zero-point, thermal or entropy terms and no spin–orbit coupling. They hold for this slab and coverage, and the slab's size wasn't varied for this case."], "reacting_bonds": {"site_and_mechanism": "at the grafted Ga", "bonds_to_form": ["Ga144–N153"], "bonds_to_break": ["Ga144–C149"]}, "outcome": "One saddle was found on the path.", "values": [{"quantity": "barrier", "definition": "The energy of the saddle less that of intermediate 1.", "eV": {"r²SCAN+rVV10": 0.83, "HSE06-D3(BJ)": 0.96, "rev-vdW-DF2": 0.7, "RPBE": 0.98}, "agreement": "The slab's 3 methods with dispersion span 0.26 eV, or 31% of r²SCAN+rVV10's value.", "zero_point_term_to_add_eV": {"r²SCAN+rVV10": 0.05}}, {"quantity": "saddle's energy from the gas", "definition": "The energy of the saddle less that of the reactants apart. It's negative where the saddle lies below the gas's level.", "eV": {"r²SCAN+rVV10": 0.61, "HSE06-D3(BJ)": 0.76, "rev-vdW-DF2": 0.52, "RPBE": 1.05}, "agreement": "The slab's 3 methods with dispersion agree on the sign, and span 0.24 eV, or 39% of r²SCAN+rVV10's value. RPBE, without dispersion, has the same sign as r²SCAN+rVV10.", "zero_point_term_to_add_eV": {"r²SCAN+rVV10": 0.11}}, {"quantity": "reverse barrier", "definition": "The energy of the saddle less that of the path's end.", "eV": {"r²SCAN+rVV10": 1.73, "HSE06-D3(BJ)": 1.82, "rev-vdW-DF2": 1.58, "RPBE": 1.75}, "agreement": "The slab's 3 methods with dispersion span 0.24 eV, or 14% of r²SCAN+rVV10's value.", "zero_point_term_to_add_eV": {"r²SCAN+rVV10": 0.04}}, {"quantity": "largest rise", "definition": "Each method's own largest rise from one state to a later one, between the reactants and the products, among the states that it calculated. In r²SCAN+rVV10 it's from intermediate 1 to the saddle.", "eV": {"r²SCAN+rVV10": 0.83, "HSE06-D3(BJ)": 0.96, "rev-vdW-DF2": 0.7, "RPBE": 1.05}, "agreement": "The slab's 3 methods with dispersion span 0.26 eV, or 31% of r²SCAN+rVV10's value.", "zero_point_term_to_add_eV": {"r²SCAN+rVV10": 0.05}}, {"quantity": "adsorption energy", "definition": "The energy of intermediate 1 less that of the reactants apart. It's negative where the gas binds, before it reacts. That state is only where the aimed path led.", "eV": {"r²SCAN+rVV10": -0.22, "HSE06-D3(BJ)": -0.2, "rev-vdW-DF2": -0.18, "RPBE": 0.07}, "agreement": "The slab's 3 methods with dispersion agree on the sign, and span 0.04 eV, or 18% of r²SCAN+rVV10's value. RPBE, without dispersion, has the opposite sign to r²SCAN+rVV10.", "zero_point_term_to_add_eV": {"r²SCAN+rVV10": 0.06}}, {"quantity": "reaction energy", "definition": "The energy of the products apart less that of the reactants apart. It's negative where the step releases energy. The surface after was relaxed from this path's end, and may not be in its lowest form.", "eV": {"r²SCAN+rVV10": -0.88, "HSE06-D3(BJ)": -0.82, "rev-vdW-DF2": -0.85, "RPBE": -0.79}, "agreement": "The slab's 3 methods with dispersion agree on the sign, and span 0.06 eV, or 7% of r²SCAN+rVV10's value. RPBE, without dispersion, has the same sign as r²SCAN+rVV10.", "zero_point_term_to_add_eV": {"r²SCAN+rVV10": 0.02}}, {"quantity": "reaction energy before anything leaves", "definition": "The energy of the path's end less that of the reactants apart.", "eV": {"r²SCAN+rVV10": -1.12, "HSE06-D3(BJ)": -1.06, "rev-vdW-DF2": -1.06, "RPBE": -0.7}, "agreement": "The slab's 3 methods with dispersion agree on the sign, and span 0.06 eV, or 5% of r²SCAN+rVV10's value. RPBE, without dispersion, has the same sign as r²SCAN+rVV10.", "zero_point_term_to_add_eV": {"r²SCAN+rVV10": 0.07}}, {"quantity": "desorption energy of what leaves", "definition": "The energy of the products apart less that of the path's end. It includes the surface's relaxation afterwards, and no barrier to it was searched for.", "eV": {"r²SCAN+rVV10": 0.24, "HSE06-D3(BJ)": 0.24, "rev-vdW-DF2": 0.21, "RPBE": -0.09}, "agreement": "The slab's 3 methods with dispersion agree on the sign, and span 0.03 eV, or 12% of r²SCAN+rVV10's value. RPBE, without dispersion, has the opposite sign to r²SCAN+rVV10.", "zero_point_term_to_add_eV": {"r²SCAN+rVV10": -0.05}}], "rate_constants": {"about": "log₁₀ of rates in s⁻¹ over one saddle at one site, by harmonic transition-state theory. Each takes its method's energies, and r²SCAN+rVV10's quantum vibrations of the atoms that the zero-point terms cover, with those under 50 cm⁻¹ raised to that. The spread is that of the methods with dispersion. It isn't the whole error, since tunnelling, other paths, anharmonic motion and the other atoms' entropy are left out. None is given where a barrier is too low for the theory, or from a molecule that the method binds by under 3kT. They haven't been checked against measurements, and aren't rates of growth or etching.", "tables": [{"of": "From the gas over the saddle. It's for a free site and an ideal gas at 1 Torr, and holds while adsorbed molecules mostly desorb again. None is given where they would mostly fill the site.", "rates": [{"celsius": 100, "log10_per_second": {"r²SCAN+rVV10": -7.3, "HSE06-D3(BJ)": -9.3, "rev-vdW-DF2": -6.0, "RPBE": -13.2}, "spread_in_decades": 3.3}, {"celsius": 200, "log10_per_second": {"r²SCAN+rVV10": -5.2, "HSE06-D3(BJ)": -6.8, "rev-vdW-DF2": -4.3, "RPBE": -9.9}, "spread_in_decades": 2.5}, {"celsius": 300, "log10_per_second": {"r²SCAN+rVV10": -3.9, "HSE06-D3(BJ)": -5.2, "rev-vdW-DF2": -3.1, "RPBE": -7.7}, "spread_in_decades": 2.1}, {"celsius": 400, "log10_per_second": {"r²SCAN+rVV10": -2.9, "HSE06-D3(BJ)": -4.0, "rev-vdW-DF2": -2.2, "RPBE": -6.2}, "spread_in_decades": 1.8}]}, {"of": "From intermediate 1 over the saddle. The molecule can desorb instead, so this doesn't rank gases by how readily they react.", "rates": [{"celsius": 100, "log10_per_second": {"r²SCAN+rVV10": -0.8, "HSE06-D3(BJ)": -2.5, "rev-vdW-DF2": 1.0, "RPBE": null}, "spread_in_decades": 3.5}, {"celsius": 200, "log10_per_second": {"r²SCAN+rVV10": 1.7, "HSE06-D3(BJ)": 0.3, "rev-vdW-DF2": 3.0, "RPBE": null}, "spread_in_decades": 2.7}, {"celsius": 300, "log10_per_second": {"r²SCAN+rVV10": 3.3, "HSE06-D3(BJ)": null, "rev-vdW-DF2": null, "RPBE": null}}]}, {"of": "Backwards from the path's end over the saddle. The molecule can desorb instead, so this doesn't rank gases by how readily they react.", "rates": [{"celsius": 100, "log10_per_second": {"r²SCAN+rVV10": -12.3, "HSE06-D3(BJ)": -13.6, "rev-vdW-DF2": -10.2, "RPBE": null}, "spread_in_decades": 3.4}, {"celsius": 200, "log10_per_second": {"r²SCAN+rVV10": -7.3, "HSE06-D3(BJ)": -8.3, "rev-vdW-DF2": -5.7, "RPBE": null}, "spread_in_decades": 2.6}, {"celsius": 300, "log10_per_second": {"r²SCAN+rVV10": -4.1, "HSE06-D3(BJ)": -4.9, "rev-vdW-DF2": -2.7, "RPBE": null}, "spread_in_decades": 2.2}, {"celsius": 400, "log10_per_second": {"r²SCAN+rVV10": -1.8, "HSE06-D3(BJ)": -2.5, "rev-vdW-DF2": null, "RPBE": null}}]}]}, "notes": ["Where two minima follow each other on the path, the saddle between them wasn't located. They can differ in conformation or in bonding.", "A separate search over sites and conformers found no product of this equation alone that lies more than 0.05 eV below this path's."], "states": {"about": "All of these are r²SCAN+rVV10's, unless a key names another method. An atom's number is its place in the cell, and a bonded neighbour is any atom within about 1.3 times the sum of the covalent radii, which at a saddle can be a mere contact. Energies count from the surface before the step, with any arriving gas far away. An imaginary wavenumber is from DFT's curvature along a direction that the optimiser's model gave, so its size is a lower limit. Stiff vibrations are the harmonic ones above 1300 cm⁻¹, of the atoms around the reacting bonds alone. Atoms' moments are Hirshfeld's. A slab's gap and edges are those of the whole thin slab at its k-points, surface states and underside included, so they aren't the material's own. Where a molecule has no bound empty level, its LUMO is a state of its box. The dipole is the whole cell's, and is positive where its positive end is on top.", "in_order": [{"state": "the surface before the step", "is": "a minimum", "lengths_Å": {"Ga144–C149": 2.0}, "bonded_neighbours_Å": {"Ga144": "C145 1.99, C149 2.00, N93 2.00, N106 2.03", "C149": "H150 1.09, H151 1.09, H152 1.10, Ga144 2.00"}, "bader_charges_e": {"Ga144": 1.47, "C149": -0.41}, "gap_eV": {"r²SCAN+rVV10": 2.59, "HSE06-D3(BJ)": 3.58}, "band_edges_from_the_vacuum_eV": {"r²SCAN+rVV10": {"highest_filled": -5.16, "lowest_empty": -2.57}, "HSE06-D3(BJ)": {"highest_filled": -5.8, "lowest_empty": -2.22}}, "dipole_e_Å": 0.27}, {"state": "the arriving gas", "is": "a molecule of NH₂", "stiff_vibrations_per_cm": [1533, 3361, 3453], "bonded_neighbours_Å": {"N153": "H154 1.03, H155 1.03"}, "bader_charges_e": {"N153": -0.67}, "moments_muB": {"molecule": 1.0, "N153": 0.9}, "homo_lumo_gap_eV": {"r²SCAN+rVV10": 3.94, "HSE06-D3(BJ)": 5.17}}, {"state": "the path's start", "is": "a minimum", "energy_eV": -0.21, "lengths_Å": {"Ga144–N153": 3.77, "Ga144–C149": 2.0}}, {"state": "intermediate 1", "is": "a minimum", "energy_eV": -0.22, "lengths_Å": {"Ga144–N153": 3.68, "Ga144–C149": 1.99}, "bonded_neighbours_Å": {"Ga144": "C149 1.99, C145 2.00, N93 2.00, N106 2.02", "C149": "H152 1.09, H150 1.09, H151 1.10, Ga144 1.99", "N153": "H155 1.03, H154 1.03"}, "bader_charges_e": {"Ga144": 1.47, "C149": -0.43, "N153": -0.7}, "moments_muB": {"cell": 1.0, "N153": 0.87}, "gap_eV": {"r²SCAN+rVV10": 1.01, "HSE06-D3(BJ)": 2.07}, "dipole_e_Å": 0.5}, {"state": "the saddle", "is": "a saddle", "energy_eV": 0.61, "lengths_Å": {"Ga144–N153": 1.97, "Ga144–C149": 2.74}, "angles_deg": {"C149–Ga144–N153": 64}, "imaginary_wavenumber_per_cm": 173, "bonded_neighbours_Å": {"Ga144": "N153 1.97, N106 1.99, N93 2.14, C145 1.98", "C149": "H150 1.07, H152 1.08, H151 1.08", "N153": "H154 1.01, H155 1.01, Ga144 1.97"}, "bader_charges_e": {"Ga144": 1.56, "C149": -0.15, "N153": -1.17}, "moments_muB": {"cell": 1.0, "C149": 0.56, "N153": 0.25}, "gap_eV": {"r²SCAN+rVV10": 1.8, "HSE06-D3(BJ)": 2.74}, "dipole_e_Å": 0.29}, {"state": "the path's end", "is": "a minimum", "energy_eV": -1.12, "lengths_Å": {"Ga144–N153": 1.91, "Ga144–C149": 5.43}, "bonded_neighbours_Å": {"Ga144": "N153 1.91, N93 1.97, N106 2.01, C145 1.98", "C149": "H152 1.08, H150 1.08, H151 1.08", "N153": "H155 1.02, H154 1.02, Ga144 1.91"}, "bader_charges_e": {"Ga144": 1.59, "C149": -0.13, "N153": -1.29}, "moments_muB": {"cell": 1.0, "C149": 0.77}, "gap_eV": {"r²SCAN+rVV10": 2.51, "HSE06-D3(BJ)": 3.41}, "dipole_e_Å": 0.37}, {"state": "the surface after the step", "is": "a minimum", "lengths_Å": {"Ga144–N153": 1.91}, "bonded_neighbours_Å": {"Ga144": "N153 1.91, N93 1.97, N106 2.01, C145 1.98", "N153": "H155 1.02, H154 1.02, Ga144 1.91"}, "bader_charges_e": {"Ga144": 1.59, "N153": -1.29}, "gap_eV": {"r²SCAN+rVV10": 2.58, "HSE06-D3(BJ)": 3.57}, "band_edges_from_the_vacuum_eV": {"r²SCAN+rVV10": {"highest_filled": -4.98, "lowest_empty": -2.39}, "HSE06-D3(BJ)": {"highest_filled": -5.62, "lowest_empty": -2.04}}, "dipole_e_Å": 0.37}, {"state": "the leaving gas", "is": "a molecule of CH₃", "stiff_vibrations_per_cm": [1401, 1403, 3115, 3295, 3295], "bonded_neighbours_Å": {"C149": "H150 1.08, H152 1.08, H151 1.08"}, "bader_charges_e": {"C149": -0.1}, "moments_muB": {"molecule": 1.0, "C149": 0.82}, "homo_lumo_gap_eV": {"r²SCAN+rVV10": 3.84, "HSE06-D3(BJ)": 4.4}}]}, "structures": {"about": "Positions in Å of the reacting groups and the atoms that hold them, with the vacuum along +z. The slab is periodic in its plane, so two bonded atoms may be printed a cell apart. The minima and saddles are r²SCAN+rVV10's.", "the path's start": "N93 4.50 1.71 17.62; N106 3.41 4.02 19.34; Ga144 4.30 2.22 19.54; C145 5.91 2.60 20.65; C149 3.14 1.03 20.65; H150 2.60 0.24 20.13; H151 3.79 0.54 21.38; H152 2.41 1.60 21.23; N153 2.54 4.28 22.17; H154 3.06 3.53 22.63; H155 3.09 5.12 22.38", "the saddle": "N93 4.46 1.73 17.77; N106 3.51 4.23 19.28; Ga144 4.25 2.45 19.77; C145 6.00 2.49 20.69; C149 3.07 0.10 20.55; H150 3.46 -0.09 19.57; H151 3.63 -0.27 21.39; H152 2.00 0.16 20.65; N153 3.12 2.55 21.38; H154 2.16 2.24 21.38; H155 3.56 2.06 22.16", "the path's end": "N93 4.50 1.70 17.60; N106 3.36 4.00 19.34; Ga144 4.26 2.22 19.48; C145 5.79 2.50 20.71; C149 0.12 -0.67 21.47; H150 0.50 0.12 20.84; H151 0.79 -1.22 22.12; H152 -0.95 -0.85 21.52; N153 2.89 1.10 20.20; H154 3.03 0.10 20.02; H155 2.83 1.18 21.21"}, "run_times": ["search for the lowest product with the learned potential PET-MAD and D3(BJ), 2 runs (155 to 157 atoms): 466 to 835 s each on 16 vCPUs (AMD EPYC, Intel Xeon).", "first guesses at the step's saddles with the learned potential PET-MAD and D3(BJ) (157 atoms): 319 s on 16 vCPUs (AMD EPYC).", "relaxations with a learned potential, and not DFT (152 atoms): 62 s on one shared H100.", "checks of the proposed structures with the learned potential PET-MAD and D3(BJ) (157 atoms): 44 s on 8 vCPUs (AMD EPYC).", "r²SCAN+rVV10 relaxation in our DFT code, with the learned potential PET-MAD choosing the steps, 14 runs (144 to 152 atoms): 35 to 293 s each on 16 vCPUs (AMD EPYC, Intel Xeon).", "r²SCAN+rVV10 single point in our DFT code, with a search for lower electronic states, 18 runs (144 to 155 atoms): 39 to 287 s each on 16 vCPUs (AMD EPYC, Intel Xeon, Intel Xeon 6975P-C).", "r²SCAN+rVV10 relaxation of a molecule in our DFT code, with the learned potential PET-MAD choosing the steps, 3 runs (3 to 13 atoms): 26 to 63 s each on 8 vCPUs (AMD EPYC, Intel Xeon).", "r²SCAN+rVV10 single point of a molecule in our DFT code, with a search for lower electronic states, 3 runs (3 to 13 atoms): 23 to 29 s each on 8 vCPUs (AMD EPYC, AMD EPYC 9755).", "search for the step's paths with the learned potential PET-MAD and D3(BJ) (155 atoms): 17,052 s on 16 vCPUs (AMD EPYC).", "rev-vdW-DF2 single point of a molecule in our DFT code, with a search for lower electronic states, 2 runs (3 to 4 atoms): 13 to 45 s each on 8 vCPUs (AMD EPYC, Intel Xeon).", "RPBE single point of a molecule in our DFT code, with a search for lower electronic states, 2 runs (3 to 4 atoms): 11 to 28 s each on 8 vCPUs (AMD EPYC, Intel Xeon).", "HSE06-D3(BJ) single point of a molecule in our DFT code, with a search for lower electronic states, 2 runs (3 to 4 atoms): 11 to 35 s each on 8 vCPUs (AMD EPYC, Intel Xeon).", "ωB97M-V single point of a molecule in our DFT code, with a search for lower electronic states, 2 runs (3 to 4 atoms): 84 to 111 s each on 8 vCPUs (Intel Xeon).", "rev-vdW-DF2 single point in our DFT code, with a search for lower electronic states, 3 runs (151 to 152 atoms): 49 to 86 s each on 16 vCPUs (AMD EPYC, Intel Xeon).", "RPBE single point in our DFT code, with a search for lower electronic states, 3 runs (151 to 152 atoms): 38 to 49 s each on 16 vCPUs (AMD EPYC, Intel Xeon).", "HSE06-D3(BJ) single point in our DFT code, with a search for lower electronic states, 3 runs (151 to 152 atoms): 15 to 16 s each on one H100.", "ωB97M-V single point in our DFT code, with a search for lower electronic states, 2 runs (151 to 152 atoms): 27 s each on one H100.", "r²SCAN+rVV10 force constants by finite differences in our DFT code, 7 runs (151 to 155 atoms): 479 to 2,926 s each on 16 vCPUs (AMD EPYC, Intel Xeon).", "r²SCAN+rVV10 force constants by finite differences in our DFT code, 2 runs (3 to 4 atoms): 62 to 238 s each on 8 vCPUs (AMD EPYC, Intel Xeon).", "r²SCAN+rVV10 search for saddles and their ends in our DFT code, with the learned potential PET-MAD choosing the steps (155 atoms): 7,721 s on 16 vCPUs (AMD EPYC).", "rev-vdW-DF2 single points on 4 structures in our DFT code, with a search for lower electronic states (155 atoms): 327 s on 16 vCPUs (AMD EPYC).", "RPBE single points on 4 structures in our DFT code, with a search for lower electronic states (155 atoms): 407 s on 16 vCPUs (Intel Xeon).", "HSE06-D3(BJ) single points on 4 structures in our DFT code, with a search for lower electronic states (155 atoms): 59 s on one H100."]}